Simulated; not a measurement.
{"formula": "CaZn3Si2", "space_group": "C2/m", "property": "band gap", "method": {"name": "HSE06, without phonons or spin–orbit coupling", "program": "dft", "known_error": "In our tests HSE06 closed several narrow gaps, of up to 0.3 eV, and an optical one of 0.75 eV. A zero can also be false where the real crystal has a lower symmetry."}, "values": {"band_gap_eV": 0.0}, "structure": {"cell": {"a": 15.694, "b": 4.078, "c": 7.274, "beta": 113.46}, "sites": [["Ca", "4i", 0.1467, 0, 0.0705], ["Zn", "4i", 0.0431, 0, 0.385], ["Zn", "4i", 0.326, 0, 0.5692], ["Zn", "4i", 0.3823, 0, 0.2759], ["Si", "4i", 0.2002, 0, 0.6864], ["Si", "4i", 0.4895, 0, 0.8298]], "relaxed_in": "r²SCAN", "starting_structure": "a calculated one from the Alexandria database"}, "ground_state": {"method": "r²SCAN", "program": "dft", "energy_above_hull_meV_per_atom": 99, "band_gap_eV": 0.0, "magnetic_order": "none"}, "run_times": {"this_property": ["HSE06 single point with band energies (12 atoms, 80 k-points, bands at 14 k-points): 31 s on 16 vCPUs (AMD EPYC)."]}}